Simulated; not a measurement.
{"step": "Al(CH3CH(CH2)CH3)(Cp)* → Al(Cp)* + CH3CH(CH2)CH3*", "abbreviations": {"CH3CH(CH2)CH3": "isobutyl, C4H9", "Cp": "cyclopentadienyl, C5H5"}, "face": "RuAl(100)", "about": "Part of a network of reactions for the thermal atomic layer deposition of RuAl on itself. The slab was cut from the crystal at rev-vdW-DF2's lattice (a = 2.993 Å), and is 8.8 Å thick, with its lowest 57% of atoms held and Al outermost. In rev-vdW-DF2 it had the lowest surface energy of 8 endings of 5 low-index faces that aren't polar, each in its smallest cell, at chemical potentials midway between those of the film's equilibria with its two neighbouring solids. In rev-vdW-DF2's tests of this slab with Cl, CO and an adatom, a finer k-mesh than the energies' moved an energy of adsorption by up to 0.02 eV (0.9%), a wider cell (where the site was the same) by 0.02 eV (0.9%), and more held layers by 0.02 eV (1.2%), where the percentages are of those energies' mean size.", "method": "Plane-wave PAW DFT in our DFT code. rev-vdW-DF2 made the structures and vibrations, from starts that learned potentials proposed, and r²SCAN+rVV10, optB88-vdW and RPBE are single points on those structures. optB88-vdW is close kin to rev-vdW-DF2, so their agreement shows little, and RPBE has no dispersion, so it binds large fragments too weakly. A star marks what is adsorbed. Each fragment is alone in its cell on a clean face, where a film that grows is crowded and rough. Energies are electronic, with no zero-point energy unless they say so. The slab is Al72Ru54, with its lowest 72 atoms held, in a cell of 1.61 nm² by 27.5 Å, with a dipole correction. Its k-mesh is 2×2 shifted for structures and 3×3 for energies, which are extrapolated from a Gaussian smearing of 0.2 eV. Each energy had a search for lower electronic states. rev-vdW-DF2's also tested for a magnet, and the other methods have spin only where it found one. Wavenumbers are with the slab held still, so by the reduced mass the stretch of a bond to one of its atoms is too low, by up to about half where that atom is much the lighter. Reactants and products are each at their lowest found, and apart, from runs that aren't among those timed here. Atoms count as bonded within 1.22 times the sum of their covalent radii plus 0.1 Å, and hollows of different stacking aren't told apart.", "search": "The learned potential PET-MAD began 18 scans and 40 guesses with the bonds half made, and refined the lowest, which it also tried at 24 other places. Another learned potential climbed from 32 copies of the lowest tops. DFT tried 3 of the lowest paths, and a lower one may exist. Moves between sites and conformers are taken to be faster than the step. One calculator jumped between all these structures, which is the likely cause of any warning on its trajectory's energy.", "known_errors": ["Against 15 barriers of small molecules on Ru, Rh, Ir and NiAl, derived from measurements (three are those of functionals that match molecular beams, one of them RPBE), the mean absolute error was 0.41 eV (46% of the mean size) in rev-vdW-DF2, 0.50 (55%) in r²SCAN+rVV10, 0.35 (39%) in optB88-vdW and 0.16 (18%) in RPBE. On average rev-vdW-DF2 put the 7 from the gas 0.56 eV (77%) too low, the 5 splittings on the surface 0.29 eV (31%) too low and the 3 recombinations 0.28 eV (22%) too high. In rev-vdW-DF2, 29 differences between them of over 0.2 eV (0.87 on average) were 58% off, and 86% had the right sign. So rev-vdW-DF2 missed our pass mark (0.2 eV and 25%, with differences under 50% off and 85% right in sign). RPBE met it. Trends between faces are barely tested. No measured case had a halogen, a precursor or a large ligand, or was on Mo or a silicide.", "In all 26 whole reactions that were checked against tabulated enthalpies (of metal halides, carbonyls and RuO₄), all four methods put the way from the gaseous precursor to the film too far uphill, by a mean 1.6 to 1.9 eV a molecule (47% to 57% of the mean size). Their spread doesn't show this error, and how it's shared among the steps is unknown.", "A random 162 steps were searched again on PET-MAD alone, about three times as hard and from another seed. In rev-vdW-DF2 its top was over 0.1 eV lower (about 14% of a typical barrier) in 24, and that much higher in 11. Only 10 of the lower ones were converged saddles that lead to the products, and those were at most 0.5 eV lower.", "As a test of the program alone, VASP made r²SCAN+rVV10 single points on the same structures for 1099 steps of smaller fragments without spin. Its barriers differed from our DFT code's by a mean 0.004 eV (0.6% of their mean size), and by at most 0.03."], "outcome": "The top is a saddle that was converged on DFT's forces, with a negative curvature along its mode. DFT relaxations from its two sides gave the structures before and after it. Those could stop at 0.05 eV/Å, so either may be a shelf and no true minimum.", "top_above_the_reactants_eV": {"rev-vdW-DF2": 0.74, "r²SCAN+rVV10": 0.76, "optB88-vdW": 0.68, "RPBE": 0.48, "range": "0.28 eV, 42% of their mean size (0.08 eV without RPBE)"}, "reaction_energy_eV": {"rev-vdW-DF2": 0.47, "r²SCAN+rVV10": 0.68, "optB88-vdW": 0.4, "RPBE": -0.16, "range": "0.84 eV, 196% of their mean size (0.28 eV without RPBE)", "signs": "differ, but only by RPBE's"}, "rates": {"about": "By transition-state theory, at kT/h over the highest in free energy of the top and the two sides, with no tunnelling, diffusion or count of equivalent paths. Where two fragments meet, a constant is per site, and is to be multiplied by both coverages. The adsorbate's atoms vibrate harmonically on a rigid slab, with imaginary modes and those under 50 cm⁻¹ raised to that, which understates the entropy of what is loosely bound.", "°C": [200, 300, 400], "forward": {"rev-vdW-DF2_zero_point_change_to_the_top_eV": 0.04, "rev-vdW-DF2_prefactor_over_the_top_at_300_°C_per_s": "4.3e+13", "log10_rate_constant_per_s": {"rev-vdW-DF2": [5.3, 6.8, 7.8], "r²SCAN+rVV10": [5.0, 6.5, 7.6], "optB88-vdW": [5.9, 7.3, 8.3], "RPBE": [8.0, 9.0, 9.7], "range": [3.0, 2.5, 2.1], "range_without_RPBE": [0.9, 0.8, 0.7]}}, "backward": {"rev-vdW-DF2_zero_point_change_to_the_top_eV": 0.01, "rev-vdW-DF2_prefactor_over_the_top_at_300_°C_per_s": "1.6e+11", "log10_rate_constant_per_s": {"rev-vdW-DF2": [8.3, 8.8, 9.1], "r²SCAN+rVV10": [10.2, 10.3, 10.5], "optB88-vdW": [8.1, 8.7, 9.0], "RPBE": [4.2, 5.4, 6.3], "range": [6.0, 4.9, 4.2], "range_without_RPBE": [2.1, 1.6, 1.5]}}}, "in_rev-vdW-DF2": {"apart": {"Al(CH3CH(CH2)CH3)(Cp)*": "Al to 4 Al and 1 Ru; C to 1 Al (×4)", "Al(Cp)*": "Al to 1 Al", "CH3CH(CH2)CH3*": "C to 1 Al"}, "along_the_path": {"before": {"eV_against_the_top_on_the_structures_mesh": -0.27, "parting_Al1–C2_Å": 2.07, "bonded": "Al to 4 Al and 1 Ru"}, "top": {"eV_against_the_top_on_the_structures_mesh": 0.0, "parting_Al1–C2_Å": 2.91, "bonded": "Al to 4 Al and 1 Ru; C to 1 Al"}, "after": {"eV_against_the_top_on_the_structures_mesh": 0.0, "parting_Al1–C2_Å": 3.13, "bonded": "Al to 4 Al and 1 Ru; C to 1 Al"}}, "at_the_top": {"bonds_to_the_slab_Å": {"Al1–Ru(s)": [2.36], "Al1–Al(s)": [2.8, 2.81, 2.85, 2.88], "C2–Al(s)": [2.1]}, "own_bonds_Å": {"C2–C5": 1.54, "C5–C7": 1.53, "C5–C11": 1.54, "Al1–C15": 2.18, "Al1–C17": 2.23, "C15–C17": 1.45, "Al1–C19": 2.55, "C17–C19": 1.42, "C19–C21": 1.42, "Al1–C23": 2.48, "C15–C23": 1.42, "C21–C23": 1.42}, "bader_charge_e": -0.0, "bader_charges_e": {"Al1": 1.61, "C2": -0.65, "C5": 0.08, "C7": 0.02, "C11": 0.02, "C15": -0.33, "C17": -0.29, "C19": -0.11, "C21": -0.16, "C23": -0.13}, "work_function_eV": {"clean": 3.39, "with_it": 3.15}, "d_band_centre_of_the_bonded_atoms_when_clean_eV": -1.23, "largest_move_of_a_slab_atom_Å": 0.65, "wavenumbers_cm-1": "19 38 43 57 84 91 107 127 135 145 170 185 205 225 245 279 377 407 450 522 556 566 589 755 758 791 798 827 834 851 871 878 915 942 975 986 1006 1033 1051 1052 1112 1132 1144 1183 1241 1274 1308 1325 1335 1346 1357 1378 1404 1417 1422 1429 1445 1448 2833 2849 2865 2899 2924 2947 2983 2991 2998 3104 3126 3133 3140 3162", "structure_Å": "Al1 0.00 0.00 1.76; C2 2.82 0.16 2.46; H3 3.77 0.74 2.39; H4 2.14 0.89 2.94; C5 3.07 -0.99 3.46; H6 2.25 -1.73 3.38; C7 4.36 -1.76 3.16; H8 4.28 -2.35 2.22; H9 4.58 -2.50 3.95; H10 5.22 -1.08 3.07; C11 3.13 -0.48 4.90; H12 2.22 0.07 5.18; H13 3.27 -1.30 5.62; H14 3.98 0.22 5.02; C15 -0.34 -0.57 3.84; H16 0.46 -1.16 4.28; C17 -0.40 0.87 3.77; H18 0.35 1.56 4.13; C19 -1.67 1.22 3.25; H20 -2.02 2.23 3.03; C21 -2.39 0.02 2.98; H22 -3.40 -0.04 2.58; C23 -1.57 -1.07 3.35; H24 -1.83 -2.13 3.23; Ru(s) 0.10 -0.02 -0.59; Al(s) 0.09 -2.34 0.09; Al(s) 0.09 2.30 0.07; Al(s) 2.45 -0.04 0.40; Al(s) -2.23 -0.02 0.05"}}, "notes": ["Whatever has over nine atoms other than H is in a wider cell than the rest. Each energy is taken against its own cell's clean slab."], "doubts": ["Some of these results are doubtful; see the notes after them."], "notes_on_the_results": {"doubts": ["On a rigid slab the saddle has no imaginary mode, so its lowest one is left out of the rates."]}, "run_times": ["a search for a fragment's poses with the learned potential PET-MAD (150 atoms): 1,267 s on 16 vCPUs (Intel Xeon).", "a search for a step's saddles with the learned potential PET-MAD (150 atoms): 3,851 s on 16 vCPUs (Intel Xeon).", "rev-vdW-DF2 search for a saddle and its ends in our DFT code, with the learned potential PET-MAD choosing the steps, 2 runs (150 atoms): 551 to 2,945 s each on 16 vCPUs (AMD EPYC, Intel Xeon).", "rev-vdW-DF2 relaxation of a slab in our DFT code (126 atoms): 84 s on 16 vCPUs (AMD EPYC).", "rev-vdW-DF2 single point on a slab in our DFT code, with a search for lower electronic states, 3 runs (126 to 150 atoms): 52 to 442 s each on 16 vCPUs (AMD EPYC).", "r²SCAN+rVV10 single point on a slab in our DFT code, with a search for lower electronic states, 2 runs (126 to 150 atoms): 325 to 340 s each on 16 vCPUs (AMD EPYC, Intel Xeon).", "optB88-vdW single point on a slab in our DFT code, with a search for lower electronic states, 2 runs (126 to 150 atoms): 91 to 308 s each on 16 vCPUs (AMD EPYC, Intel Xeon).", "RPBE single point on a slab in our DFT code, with a search for lower electronic states, 2 runs (126 to 150 atoms): 63 to 84 s each on 16 vCPUs (AMD EPYC).", "searches for saddles and their ends with a learned potential, and not DFT (150 atoms): 29 s on one shared H100.", "rev-vdW-DF2 force constants of an adsorbate by finite differences in our DFT code, 4 runs (150 atoms): 809 to 1,059 s each on 16 vCPUs (AMD EPYC)."]}